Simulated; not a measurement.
{"formula": "OsGa3", "space_group": "P4_2/mnm", "property": "effective masses", "method": {"name": "r²SCAN without spin–orbit coupling or phonons, as the bare bands' conductivity masses, averaged over each edge's carriers at 300 K", "program": "The DFT code and BoltzTraP2 26.3.1", "known_error": "We have no test on the edges of a gap that may lie between d levels, whose masses depend strongly on the functional."}, "notes": ["A carrier's mass is the harmonic mean over directions.", "The distance to the next band is the least at one k-point, among the states within 0.1 eV of the edge.", "Coordinates of k are in the reciprocal axes of the conventional cell.", "The remaining notes are on the crystal's structure and ground state.", "In an intermetallic compound, boride, carbide or silicide of a transition metal, the gap in r²SCAN can be too wide as well as too narrow."], "caution": "Some of these results are doubtful; see the notes after them.", "structure": {"cell": {"a": 6.483, "c": 6.788}, "sites": [["Os", "4f", 0.161, 0.161, 0], ["Ga", "4c", 0, 0.5, 0], ["Ga", "8j", 0.3456, 0.3456, 0.266]], "relaxed_in": "r²SCAN", "starting_structure": "a calculated one from the Materials Project"}, "values": {"electron_mass_mₑ": 0.75, "electron_masses_by_direction_mₑ": {"in the ab plane": 0.72, "along c": 0.83}, "electron_density_of_states_mass_mₑ": 1.2, "effective_density_of_conduction_states_at_300_K_per_cm3": 3.5e+19, "conduction_bottom_at": "near k = (0, 0, 0.41)", "distance_to_the_next_conduction_band_eV": 0.0, "hole_mass_mₑ": 0.56, "hole_masses_by_direction_mₑ": {"in the ab plane": 0.74, "along c": 0.37}, "hole_density_of_states_mass_mₑ": 1.5, "effective_density_of_valence_states_at_300_K_per_cm3": 4.7e+19, "valence_top_at": "near k = (0.43, 0.41, 0.5)", "distance_to_the_next_valence_band_eV": 0.0}, "ground_state": {"method": "r²SCAN", "program": "dft", "energy_above_hull_meV_per_atom": 0, "magnetic_order": "none"}, "notes_on_the_results": {"notes": ["A check of the slopes at some points suggests that the interpolation makes the holes about 10% too heavy."]}, "run_times": {"this_property": ["r²SCAN single point with band energies, 2 runs (16 atoms, 36 k-points): 14 s (bands at 1 k-point) and 33 s (bands at 30 k-points) on 4 vCPUs (AMD EPYC).", "r²SCAN single point with band energies, 5 runs (16 atoms, 36 k-points): from 15 s (bands at 239 k-points) to 26 s (bands at 320 k-points) on 16 vCPUs (AMD EPYC), summing to 97 s.", "BoltzTraP2, band interpolation and Boltzmann transport (16 atoms, 8 bands, 525 irreducible k-points): 16 s on 4 vCPUs (Intel Xeon).", "Together these used 30 vCPU-minutes."]}}